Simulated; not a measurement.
{"formula": "MnCr2S4", "space_group": "Fd-3m", "property": "sound speeds, the Debye temperature, and rough estimates of the thermal conductivity", "method": {"name": "Christoffel's equation for sound, starting from the crystal as relaxed in BEEF-vdW", "program": "VASP 6.6.1", "run_in": "BEEF-vdW", "by_quantity": ["Debye temperature, longitudinal speed of sound, transverse speed of sound: BEEF-vdW, from the elastic constants"], "in_general": "The elastic constants, from strained cells in the ground state's own method, give the speeds and the Debye temperature. Cahill's model gives the conductivity of a glass, and Slack's formula a rough one for the crystal, with no scattering calculated and the anharmonicity guessed from Poisson's ratio. In our test on 51 measured crystals, with r²SCAN's elastic constants, Slack's was typically off by a factor of 2.6, either way. The ground state's own program gives the stresses. Our own scripts fit the elastic constants to them, and apply the published formulas."}, "structure": {"origin_choice": 2, "cell": {"a": 10.164}, "sites": [["Mn", "8a", 0.125, 0.125, 0.125], ["Cr", "16d", 0.5, 0.5, 0.5], ["S", "32e", 0.2611, 0.2611, 0.2611]], "relaxed_in": "BEEF-vdW", "starting_structure": "a measured one from the Crystallography Open Database"}, "values": {"longitudinal_sound_speed_of_a_polycrystal_in_km/s": 5.77, "shear_sound_speed_of_a_polycrystal_in_km/s": 3.03, "Debye_mean_of_the_sound_speeds_in_km/s": 3.37, "highest_sound_speed_in_any_direction_in_km/s": 5.96, "lowest_sound_speed_in_any_direction_in_km/s": 2.66, "acoustic_impedance_of_a_polycrystal_in_MRayl": 20.9, "Debye_temperature_from_the_elastic_constants_in_K": 378, "least_lattice_thermal_conductivity_at_300_K_by_Cahill's_model_in_W/(m_K)": 0.83, "lattice_thermal_conductivity_at_300_K_by_Slack's_formula_in_W/(m_K)": 3.1}, "notes_on_the_results": {"notes": ["Sound, from the elastic constants by VASP's BEEF-vdW: in a polycrystal 5.77 km/s lengthwise and 3.03 in shear, from a bulk modulus of 76.4 GPa, a shear modulus of 33.3 GPa and a density of 3.63 g/cm³. Its acoustic impedance is 20.9 MRayl.", "The three waves' speeds in km/s are 5.52, 3.30 and 3.30 along a. Over all directions they range from 2.66 to 5.96.", "Debye temperature: 378 K, from a mean speed of 3.37 km/s, which is over the single crystal's directions and weights the slowest waves most.", "Cahill's model gives 0.83 W/(m K) at 300 K for the conductivity that its lattice would have as a glass, which is roughly the least that it could have.", "Slack's formula gives 3.1 W/(m K) at 300 K, for 14 atoms in the primitive cell and a Grüneisen parameter of 1.84, which is only guessed from Poisson's ratio, 0.31. No scattering of phonons was calculated."]}, "run_times": {"this_calculation": ["The learned potential PET-OMat, finite-difference Hessian to precondition DFT's relaxation, 3 runs (14 atoms): 9 s each on 4 vCPUs (Intel Xeon), summing to 27 s.", "VASP, BEEF-vdW relaxation in a fixed cell for the elastic constants, 3 runs (14 atoms, 4×4×4 k-mesh, spin-polarised): from 5.8 min (2 steps) to 11 min (3 steps) on 16 vCPUs, summing to 28 min.", "Together these used 7.4 vCPU-hours."]}}